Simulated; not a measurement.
{"material": "amorphous Y₁O₁.₀₉N₀.₂₇ on monolayer WSe₂", "family": "amorphous insulators on monolayer channels", "design": {"channel": "WSe2", "host": "Y", "guest": null, "share": 0.4, "nitrogen": 0.2}, "what": "one periodic stack of partly crystallised Y₁O₁.₀₉N₀.₂₇ and monolayer WSe₂, with two interfaces", "formula": "W12Y50H8N14O58Se24", "method": "A stack is periodic, with one perfect trigonal prismatic sheet of 12 formula units between the two faces of a film of the insulator. The film was melted and quenched alone by the learned potential PET-MAD, with every mass set to 25 u, and four hydrogens on each face, which extra anions balance (two H₂O in an oxide). Restraints kept it within 21 Å, the anions apart, and each hydrogen on an anion near its face. That potential, with D3's dispersion, laid the sheet on the film and set the stack's height. Then r²SCAN+rVV10 relaxed its atoms for up to about eight steps at Γ, and r²SCAN at one other k-point lined up the sheet and the film's middle by the potentials at their atoms. The insulator's edges are medians over 6 cells of the glass alone, which PET-MAD quenched and r²SCAN relaxed. They are from PBE0 with 1/ε∞ of exact exchange, in one snapshot of PET-MAD's zero-point and 300 K vibrations. The sheet is cut from the 2H crystal, as r²SCAN+rVV10 relaxes that. Its edges are the free sheet's in HSE06, each moved as spin–orbit coupling moves r²SCAN's. The code is our DFT code, but for the crystal, the spin–orbit shifts and the glass's ε∞, which are VASP's.", "check_against_measurements": {"summary": "This method failed its check, against 20 barriers for holes by photoemission on MoS₂ and WS₂ of one or more layers. A change of insulator was 1.31 eV off (root mean square), where 0.5 was allowed and predicting no change gives 1.28. The values were 1.0 eV off, and the worst, one each of TiO₂ and ZnO, 2.5 eV. Three changes of channel on silica were 0.95 eV off, against 0.57. Six conduction edges by internal photoemission were from 0.4 eV too low to 1.4 eV too high. These figures are from before hydrogen was tethered to the anions in the melt. The channel's gap, which the barrier for electrons subtracts, is unchecked, as are the density, the permittivity and the bonds.", "properties": {}}, "caveats": ["The barriers rest on the dipoles of the film's faces, which the potential and the assumed amount of hydrogen set, and the standard errors leave that out. The potential feels no long-range field, and nothing keeps a film unpolarised. So a stack's barriers are for the film's middle, between faces whose own can differ by 2 eV. An insulator that is grown on a sheet may meet it quite differently, and its screening of the sheet's gap isn't included.", "A stack has a gap if r²SCAN gives it over 0.3 eV at its one k-point. The others are averaged in, and the mean is unsound if they are the majority.", "By our own rule, a cell is partly crystallised if its cations' strongest Bragg peak is over half a perfect crystal's. Glassy ones have 0.15 to 0.4 of it, and some lie between.", "The hybrid's gaps of these glasses can miss those of real films by about 2 eV either way. Silica's is 9.9 eV against a measured 8.9 (Afanas'ev and Stesmans, 2000).", "The quick quench leaves defects in some films, such as molecules of water, or silicon with under four anions."], "this_stack": {"electron_barrier_ev": 2.544, "hole_barrier_ev": -0.507, "r2scan_gap_at_one_k_point_ev": 0.568}, "mean_of_all_stacks": {"electron_barrier_ev": 2.386, "hole_barrier_ev": -0.349, "percent_with_a_gap": 56.25}, "partly_crystallised": true, "strongest_bragg_peak_of_the_cations": 0.572, "closest_pair_across_without_hydrogen": {"atoms": "Se–N", "angstrom": 2.88}, "hydrogens_on_no_anion": 0, "oxygens_with_two_or_more_hydrogens": 0, "quench_ps": 15.3, "structure_from_learned_potential": {"lattice_angstrom": [[11.424, 0.0, 0.0], [-5.712, 9.894, 0.0], [0.0, 0.0, 24.622]], "sites_fractional": [["W", 0.1584, 0.6534, 0.0576], ["Se", 0.8247, 0.3201, 0.9898], ["Se", 0.8245, 0.3186, 0.1244], ["W", 0.3251, 0.9842, 0.0576], ["Se", 0.9913, 0.6513, 0.9896], ["Se", 0.9913, 0.6523, 0.1245], ["W", 0.1582, 0.1523, 0.0564], ["Se", 0.8264, 0.8192, 0.9888], ["Se", 0.825, 0.8205, 0.1228], ["W", 0.3238, 0.4855, 0.0567], ["Se", 0.9917, 0.153, 0.9887], ["Se", 0.9914, 0.152, 0.1236], ["W", 0.4898, 0.8191, 0.0567], ["Se", 0.1567, 0.4864, 0.9897], ["Se", 0.1576, 0.4857, 0.1242], ["W", 0.4926, 0.3211, 0.0574], ["Se", 0.1605, 0.9851, 0.9898], ["Se", 0.1575, 0.9853, 0.1238], ["W", 0.6584, 0.6518, 0.0559], ["Se", 0.3255, 0.3199, 0.9896], ["Se", 0.3242, 0.3185, 0.1245], ["W", 0.8246, 0.9869, 0.0556], ["Se", 0.4902, 0.6517, 0.9893], ["Se", 0.4919, 0.6524, 0.1233], ["W", 0.6583, 0.1522, 0.057], ["Se", 0.3222, 0.8173, 0.9892], ["Se", 0.325, 0.8188, 0.1258], ["W", 0.8238, 0.4859, 0.0573], ["Se", 0.4906, 0.1526, 0.9911], ["Se", 0.4919, 0.1532, 0.1252], ["W", 0.9926, 0.8188, 0.0564], ["Se", 0.6585, 0.4853, 0.9888], ["Se", 0.6582, 0.4874, 0.1248], ["W", 0.9909, 0.3189, 0.0567], ["Se", 0.6563, 0.9853, 0.9883], ["Se", 0.6577, 0.9851, 0.1238], ["O", 0.289, 0.5936, 0.8575], ["Y", 0.6312, 0.9015, 0.2999], ["Y", 0.6097, 0.2458, 0.5187], ["Y", 0.1871, 0.6823, 0.4225], ["N", 0.5036, 0.681, 0.2695], ["Y", 0.3083, 0.9377, 0.5132], ["O", 0.5659, 0.1864, 0.7825], ["N", 0.5793, 0.9842, 0.6927], ["O", 0.5834, 0.8823, 0.3905], ["O", 0.5354, 0.3754, 0.4764], ["Y", 0.5978, 0.9142, 0.5093], ["N", 0.4669, 0.5369, 0.741], ["O", 0.8196, 0.3381, 0.4826], ["Y", 0.176, 0.8628, 0.8672], ["N", 0.4228, 0.961, 0.8608], ["Y", 0.9093, 0.2079, 0.5137], ["N", 0.0153, 0.4456, 0.7721], ["O", 0.5249, 0.0472, 0.4741], ["Y", 0.0471, 0.6638, 0.7576], ["O", 0.18, 0.0257, 0.2414], ["O", 0.5769, 0.7125, 0.498], ["O", 0.1671, 0.3882, 0.6891], ["Y", 0.4753, 0.3414, 0.3877], ["O", 0.8511, 0.6834, 0.2405], ["Y", 0.6409, 0.5809, 0.2915], ["O", 0.0735, 0.1396, 0.5354], ["Y", 0.2732, 0.5652, 0.5352], ["O", 0.8063, 0.5277, 0.3344], ["O", 0.7829, 0.829, 0.3311], ["Y", 0.2929, 0.2405, 0.2763], ["N", 0.4612, 0.3191, 0.8541], ["Y", 0.4935, 0.0252, 0.3885], ["Y", 0.7031, 0.928, 0.744], ["O", 0.0953, 0.591, 0.5813], ["O", 0.0432, 0.1045, 0.3268], ["O", 0.3021, 0.6153, 0.3773], ["Y", 0.4883, 0.8033, 0.8685], ["N", 0.52, 0.3606, 0.278], ["O", 0.2573, 0.2158, 0.4251], ["O", 0.7875, 0.297, 0.8557], ["O", 0.6428, 0.7346, 0.8681], ["Y", 0.8491, 0.6909, 0.3974], ["N", 0.0218, 0.6546, 0.8499], ["N", 0.1281, 0.0151, 0.649], ["O", 0.3457, 0.7601, 0.4912], ["O", 0.0816, 0.8234, 0.534], ["Y", 0.774, 0.3406, 0.7667], ["O", 0.3148, 0.9079, 0.6053], ["Y", 0.6237, 0.2445, 0.2874], ["O", 0.6221, 0.2516, 0.3775], ["O", 0.9652, 0.5933, 0.4238], ["Y", 0.9433, 0.9127, 0.5112], ["O", 0.8246, 0.6787, 0.4897], ["Y", 0.5631, 0.1878, 0.869], ["O", 0.1867, 0.6884, 0.2697], ["O", 0.8278, 0.0138, 0.2411], ["Y", 0.4019, 0.8101, 0.6501], ["O", 0.7789, 0.032, 0.8276], ["O", 0.6075, 0.5703, 0.382], ["O", 0.2881, 0.3745, 0.5842], ["O", 0.8091, 0.8169, 0.7744], ["O", 0.888, 0.1033, 0.7053], ["Y", 0.9443, 0.2355, 0.2853], ["N", 0.2296, 0.6897, 0.7057], ["Y", 0.4933, 0.6599, 0.4183], ["O", 0.8054, 0.3421, 0.6773], ["Y", 0.4347, 0.5022, 0.6487], ["Y", 0.2758, 0.5568, 0.2929], ["Y", 0.7242, 0.4873, 0.6539], ["N", 0.2139, 0.2245, 0.7734], ["Y", 0.219, 0.2096, 0.8606], ["N", 0.8066, 0.9947, 0.4868], ["Y", 0.0962, 0.801, 0.6212], ["Y", 0.0064, 0.4621, 0.863], ["Y", 0.262, 0.9111, 0.2791], ["N", 0.3878, 0.1458, 0.5448], ["O", 0.9473, 0.6336, 0.6742], ["O", 0.7439, 0.4496, 0.5659], ["Y", 0.4198, 0.9662, 0.765], ["O", 0.8364, 0.3439, 0.2556], ["Y", 0.3581, 0.1167, 0.6344], ["Y", 0.858, 0.8937, 0.8567], ["O", 0.772, 0.1236, 0.3366], ["Y", 0.758, 0.1489, 0.6448], ["O", 0.0406, 0.4288, 0.3346], ["Y", 0.4466, 0.3028, 0.7546], ["O", 0.0643, 0.2834, 0.8602], ["O", 0.3409, 0.472, 0.4687], ["O", 0.6388, 0.6, 0.6157], ["O", 0.9598, 0.2338, 0.4229], ["O", 0.6876, 0.1057, 0.5621], ["O", 0.964, 0.2768, 0.6027], ["Y", 0.86, 0.3631, 0.397], ["Y", 0.1329, 0.0136, 0.7433], ["Y", 0.3068, 0.2693, 0.5108], ["O", 0.1919, 0.8723, 0.7794], ["O", 0.0638, 0.8336, 0.3267], ["Y", 0.9605, 0.5605, 0.279], ["Y", 0.0417, 0.4775, 0.6572], ["Y", 0.3006, 0.5802, 0.7602], ["O", 0.1087, 0.4944, 0.4724], ["O", 0.4929, 0.9946, 0.2928], ["Y", 0.1772, 0.3739, 0.4073], ["O", 0.3457, 0.0916, 0.724], ["Y", 0.8462, 0.0167, 0.3977], ["Y", 0.1038, 0.2049, 0.6234], ["Y", 0.042, 0.2617, 0.758], ["Y", 0.9369, 0.5535, 0.5154], ["O", 0.4922, 0.3345, 0.6641], ["O", 0.4863, 0.7993, 0.7831], ["O", 0.4139, 0.6617, 0.6045], ["N", 0.0803, 0.9922, 0.8555], ["O", 0.7019, 0.4782, 0.7533], ["Y", 0.9643, 0.9198, 0.275], ["O", 0.2715, 0.9111, 0.4185], ["Y", 0.633, 0.5661, 0.5278], ["Y", 0.1637, 0.0185, 0.3862], ["O", 0.3476, 0.1121, 0.3349], ["O", 0.3143, 0.3936, 0.3384], ["Y", 0.6389, 0.6101, 0.7949], ["O", 0.1664, 0.3473, 0.2421], ["O", 0.9667, 0.9128, 0.4256], ["H", 0.1625, 0.3579, 0.2034], ["H", 0.4986, 0.6838, 0.2278], ["H", 0.8088, 0.0099, 0.2028], ["H", 0.8403, 0.6774, 0.2015], ["H", 0.4901, 0.3866, 0.8857], ["H", 0.3033, 0.5293, 0.8775], ["H", 0.989, 0.2168, 0.8812], ["H", 0.7816, 0.1145, 0.8404]]}, "structure_after_r2scan": {"lattice_angstrom": [[11.424, 0.0, 0.0], [-5.712, 9.894, 0.0], [0.0, 0.0, 24.622]], "sites_fractional": [["W", 0.1273, 0.617, 0.0557], ["Se", 0.7934, 0.2827, 0.9877], ["Se", 0.7944, 0.281, 0.1239], ["W", 0.2939, 0.9478, 0.0566], ["Se", 0.9602, 0.6133, 0.9869], ["Se", 0.962, 0.6149, 0.1243], ["W", 0.1285, 0.1128, 0.0548], ["Se", 0.7972, 0.782, 0.9872], ["Se", 0.7948, 0.7834, 0.1217], ["W", 0.2943, 0.4492, 0.0551], ["Se", 0.9633, 0.1158, 0.986], ["Se", 0.9636, 0.1161, 0.1219], ["W", 0.4603, 0.7804, 0.0548], ["Se", 0.1266, 0.4499, 0.9874], ["Se", 0.1263, 0.449, 0.122], ["W", 0.4627, 0.2837, 0.0566], ["Se", 0.1288, 0.947, 0.9873], ["Se", 0.1265, 0.9468, 0.1241], ["W", 0.6273, 0.6147, 0.0547], ["Se", 0.2957, 0.2819, 0.9879], ["Se", 0.2939, 0.2814, 0.1233], ["W", 0.7961, 0.9503, 0.0542], ["Se", 0.4608, 0.6138, 0.9865], ["Se", 0.4608, 0.6143, 0.1228], ["W", 0.6279, 0.1157, 0.0558], ["Se", 0.2927, 0.782, 0.987], ["Se", 0.2956, 0.7817, 0.124], ["W", 0.7944, 0.449, 0.0564], ["Se", 0.4603, 0.1161, 0.9889], ["Se", 0.4619, 0.1159, 0.1244], ["W", 0.9634, 0.781, 0.0552], ["Se", 0.6289, 0.4482, 0.9875], ["Se", 0.6284, 0.4506, 0.1244], ["W", 0.9596, 0.2809, 0.0549], ["Se", 0.6277, 0.9495, 0.9871], ["Se", 0.6277, 0.9475, 0.1225], ["O", 0.2907, 0.5995, 0.8577], ["Y", 0.644, 0.9171, 0.3008], ["Y", 0.6215, 0.2598, 0.5186], ["Y", 0.2002, 0.696, 0.4227], ["N", 0.52, 0.697, 0.2694], ["Y", 0.3194, 0.9516, 0.5114], ["O", 0.5647, 0.1884, 0.7829], ["N", 0.585, 0.9917, 0.6939], ["O", 0.5975, 0.897, 0.3913], ["O", 0.5471, 0.3912, 0.4771], ["Y", 0.6085, 0.9286, 0.5088], ["N", 0.4684, 0.5409, 0.7441], ["O", 0.831, 0.3518, 0.4826], ["Y", 0.1776, 0.8699, 0.8701], ["N", 0.4214, 0.9638, 0.8637], ["Y", 0.9195, 0.2211, 0.5136], ["N", 0.0247, 0.4598, 0.7704], ["O", 0.5371, 0.0618, 0.4737], ["Y", 0.0511, 0.6749, 0.758], ["O", 0.1925, 0.0371, 0.2407], ["O", 0.5756, 0.7196, 0.5012], ["O", 0.1798, 0.4036, 0.6877], ["Y", 0.487, 0.3559, 0.3894], ["O", 0.8661, 0.6984, 0.2418], ["Y", 0.6531, 0.5929, 0.2913], ["O", 0.0866, 0.1575, 0.5326], ["Y", 0.2919, 0.5812, 0.5343], ["O", 0.8152, 0.5349, 0.3342], ["O", 0.7973, 0.8447, 0.3326], ["Y", 0.3082, 0.255, 0.2758], ["N", 0.4586, 0.3167, 0.8551], ["Y", 0.5085, 0.0419, 0.3882], ["Y", 0.7027, 0.9333, 0.748], ["O", 0.1032, 0.6036, 0.5832], ["O", 0.0561, 0.1188, 0.3272], ["O", 0.3156, 0.629, 0.3775], ["Y", 0.496, 0.8113, 0.8695], ["N", 0.5353, 0.3746, 0.2712], ["O", 0.2695, 0.2315, 0.4245], ["O", 0.7934, 0.2963, 0.8537], ["O", 0.6414, 0.7294, 0.8717], ["Y", 0.8629, 0.7065, 0.3969], ["N", 0.0243, 0.6601, 0.8533], ["N", 0.1339, 0.0253, 0.6433], ["O", 0.357, 0.7746, 0.4908], ["O", 0.0917, 0.8277, 0.5313], ["Y", 0.7757, 0.3394, 0.7651], ["O", 0.3241, 0.9185, 0.6026], ["Y", 0.643, 0.2645, 0.2883], ["O", 0.6331, 0.2679, 0.3786], ["O", 0.9779, 0.6073, 0.4231], ["Y", 0.9575, 0.928, 0.5116], ["O", 0.8337, 0.6936, 0.4888], ["Y", 0.5669, 0.1908, 0.8683], ["O", 0.2009, 0.7038, 0.2709], ["O", 0.838, 0.0276, 0.2425], ["Y", 0.4108, 0.824, 0.6493], ["O", 0.754, 0.0153, 0.8387], ["O", 0.6204, 0.5843, 0.3818], ["O", 0.3027, 0.3878, 0.5831], ["O", 0.8115, 0.8217, 0.7779], ["O", 0.8862, 0.1159, 0.7139], ["Y", 0.9594, 0.25, 0.2871], ["N", 0.2473, 0.724, 0.7107], ["Y", 0.5063, 0.6738, 0.4187], ["O", 0.809, 0.347, 0.6762], ["Y", 0.4412, 0.51, 0.6511], ["Y", 0.2915, 0.5716, 0.2934], ["Y", 0.7305, 0.4954, 0.6544], ["N", 0.2106, 0.2143, 0.7735], ["Y", 0.2185, 0.2115, 0.8605], ["N", 0.8176, 0.0052, 0.4877], ["Y", 0.1066, 0.8034, 0.6185], ["Y", 0.0125, 0.4663, 0.8606], ["Y", 0.2753, 0.9265, 0.2818], ["N", 0.3981, 0.1588, 0.5433], ["O", 0.9563, 0.6413, 0.6744], ["O", 0.7565, 0.4655, 0.5659], ["Y", 0.4124, 0.9635, 0.7648], ["O", 0.8544, 0.3591, 0.2544], ["Y", 0.3666, 0.1254, 0.6317], ["Y", 0.8542, 0.8908, 0.8605], ["O", 0.7846, 0.1408, 0.3377], ["Y", 0.7639, 0.1526, 0.6454], ["O", 0.0547, 0.4437, 0.3355], ["Y", 0.4471, 0.301, 0.7542], ["O", 0.0673, 0.2875, 0.8575], ["O", 0.3526, 0.4852, 0.4674], ["O", 0.6451, 0.6081, 0.6172], ["O", 0.972, 0.2474, 0.4232], ["O", 0.6968, 0.1182, 0.5624], ["O", 0.9716, 0.2843, 0.6044], ["Y", 0.8711, 0.3768, 0.3973], ["Y", 0.1339, 0.016, 0.7351], ["Y", 0.32, 0.2843, 0.5096], ["O", 0.1843, 0.8857, 0.7838], ["O", 0.074, 0.8476, 0.3278], ["Y", 0.9751, 0.5736, 0.2805], ["Y", 0.042, 0.481, 0.6561], ["Y", 0.3085, 0.5967, 0.7602], ["O", 0.1211, 0.5095, 0.4739], ["O", 0.5071, 0.0119, 0.2933], ["Y", 0.1889, 0.3874, 0.4069], ["O", 0.3467, 0.0907, 0.7207], ["Y", 0.8586, 0.0299, 0.3986], ["Y", 0.1196, 0.2204, 0.6187], ["Y", 0.0572, 0.2764, 0.7557], ["Y", 0.9493, 0.5688, 0.5147], ["O", 0.497, 0.341, 0.665], ["O", 0.491, 0.807, 0.7855], ["O", 0.4149, 0.6658, 0.609], ["N", 0.0761, 0.9971, 0.8778], ["O", 0.7063, 0.4802, 0.7536], ["Y", 0.9762, 0.9334, 0.2762], ["O", 0.2858, 0.9248, 0.4155], ["Y", 0.6443, 0.58, 0.5288], ["Y", 0.1758, 0.0347, 0.3862], ["O", 0.3603, 0.1318, 0.335], ["O", 0.3299, 0.4089, 0.3379], ["Y", 0.6415, 0.6096, 0.7964], ["O", 0.1804, 0.3621, 0.2428], ["O", 0.9808, 0.9286, 0.4263], ["H", 0.1729, 0.3718, 0.2043], ["H", 0.5092, 0.7006, 0.228], ["H", 0.8191, 0.0241, 0.2042], ["H", 0.8542, 0.6924, 0.203], ["H", 0.4875, 0.3885, 0.8852], ["H", 0.3082, 0.5345, 0.8756], ["H", 0.9825, 0.2166, 0.8717], ["H", 0.773, 0.1073, 0.8467]]}, "definitions": "The barrier for holes is the channel's valence edge less the insulator's, and that for electrons is the insulator's conduction edge less the channel's. By our own rule, the glass's valence edge passes over one filled level for every 20 anions, which in oxides usually puts it 0.2 to 0.7 eV under the highest, and with nitrogen can put it further. Its conduction edge passes over up to as many empty levels that are spread over fewer than ten atoms.", "run_times": ["r²SCAN and HSE06 on the channel in our DFT code, 2 runs (3 to 12 atoms): 24 to 45 s each on 16 vCPUs (AMD EPYC, Intel Xeon).", "melt, quench and vibrations of the glass with PET-MAD, 6 runs (97 atoms): 2,168 to 2,797 s each on 4 vCPUs (AMD EPYC).", "r²SCAN relaxation of the glass in our DFT code, 6 runs (97 atoms): 116 to 589 s each on 16 vCPUs (AMD EPYC, Intel Xeon).", "levels of the glass in our DFT code, once with HSE06 and twice with dielectric-dependent PBE0, 6 runs (97 atoms): 223 to 347 s each on 16 vCPUs (AMD EPYC).", "melt and quench of the film with PET-MAD, 16 runs (130 atoms): 1,766 to 2,475 s each on 4 vCPUs (AMD EPYC).", "relaxation of the sheet on the film with PET-MAD and D3, 16 runs (166 atoms): 445 to 884 s each on 4 vCPUs (AMD EPYC).", "r²SCAN+rVV10 relaxation of the stack in our DFT code, 16 runs (166 atoms): 114 to 439 s each on 16 vCPUs (AMD EPYC, Intel Xeon)."]}